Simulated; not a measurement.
{"formula": "Y6Pt13Al4", "space_group": "Im-3m", "property": "surface energy and work function", "of": {"face": "(1 1 0)", "terminations": ["2 Al, with Pt at 0.94 Å beneath it as cut", "Pt, with 4 Pt at 0.26 Å beneath it as cut"]}, "method": {"name": "r²SCAN on a slab", "program": "dft", "known_error": "In our r²SCAN tests, work functions were 0.2 eV too low on average and up to 0.7 (37 faces of 16 crystals), and five elements' mean surface energies within 21% of measurement; compounds' are untested."}, "notes": ["The surface stress is rough: in our test on one face of a metal, it went from 0.8 to 1.9 N/m with the mesh and the thickness.", "The cut breaks 18.9 Y–Pt (3.05 to 3.06 Å), 9.4 Pt–Al (2.55 Å) and 6.3 Pt–Pt (2.75 Å) bonds per nm², for the two new faces together.", "The slab's two sides differ, so its energy and stress are their means, and any pair of numbers is in the order of the terminations.", "The slab is bare and stoichiometric. A learned potential (PET-OMat) chose its cut and starting positions, from which r²SCAN relaxed it, with its middle held. A reconstruction may have been missed, and no other thickness was tried.", "The values leave out spin–orbit coupling."], "values": {"mean_surface_energy_J_per_m2": 1.73, "work_function_eV": [4.09, 4.15], "mean_tensile_surface_stress_averaged_over_directions_N_per_m": 1.1, "outer_atoms_move_out_from_slab_middle_A": [{"Al": -0.16}, {"Pt": -0.37}]}, "structure": {"cell": {"a": 9.486}, "sites": [["Y", "12e", 0.3005, 0, 0], ["Pt", "2a", 0, 0, 0], ["Pt", "24h", 0, 0.3204, 0.3204], ["Al", "8c", 0.25, 0.25, 0.25]], "relaxed_in": "r²SCAN", "starting_structure": "a measured one from the Crystallography Open Database", "slab": {"atoms": 46, "thickness_A": 13.4, "surface_cell": {"a": 8.22, "b": 8.22, "gamma": 109.5}}}, "ground_state": {"method": "r²SCAN", "program": "dft", "energy_above_hull_meV_per_atom": 0, "magnetic_order": "none"}, "notes_on_the_results": {"notes": ["Another cut of this face gives 1.67 J/m², as the mean of its two sides.", "Another cut of this face gives 1.73 J/m²."]}, "run_times": {"this_property": ["The learned potential PET-OMat, first guess at the structure, which DFT may not use (23 atoms): 12 s on 4 vCPUs (AMD EPYC).", "The learned potential PET-OMat, screening and relaxations of candidate slabs, 4 runs: from 66 s (at most 112 atoms, 1 face) to 2.6 min (at most 112 atoms, 5 faces) on 16 vCPUs, summing to 7.0 min.", "r²SCAN relaxation in a fixed cell, 5 runs (cell with vacuum): from 57 s (46 atoms, 25 k-points, 5 steps) to 2.2 min (69 atoms, 15 k-points, 5 steps) on 16 vCPUs (AMD EPYC), summing to 7.2 min.", "r²SCAN single point, 9 runs: from 46 s (23 atoms, 490 k-points) to 2.5 min (69 atoms, 35 k-points, cell with vacuum) on 16 vCPUs (AMD EPYC), summing to 14 min.", "Together these used 7.5 vCPU-hours.", "These runs were for 5 cuts of its faces together."]}}